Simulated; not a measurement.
{"formula": "Tl6SeS2", "space_group": "P31m", "property": "orbital make-up of the electronic states", "method": {"name": "r²SCAN+rVV10, with Löwdin's projections of the states", "program": "our DFT code", "known_error": "In our tests on 61 crystals, our DFT code and VASP agreed within 0.05 eV on a centre and 1 point on a share nine times in ten, but another choice of orbitals often changes a share by 10 to 60% of itself, and typically moves a centre by 0.1 eV, or by 0.3 for an early metal's d and 0.7 for a metal's p."}, "notes": ["Our DFT code projects the states on free atoms' orbitals, made orthogonal by Löwdin's method, and our own script averages over energy, so counts and shares are approximate.", "A shell's centre is the mean energy of the middle 80% of its filled states, over all its element's atoms, and its marks are the means around their 10% and 90% points. Its count includes its share of the bonds, so a formally empty shell has one too.", "Energies are from the valence-band top, and states are counted down to −17 eV. A shell may have gaps between its marks, so its centre is a mean and needn't be a level. Weight in a distant band can pull a mark far out, and the centre too.", "The shares of the highest filled and the lowest empty state are means over any states that are degenerate with them. Those within 0.3 eV can differ, since a flatter band nearby can outweigh that state.", "The rest of the states lies in shells that aren't named, such as most elements' outer s, or in no orbital, as between the atoms.", "These states are calculated without spin–orbit coupling, which would split Se 4p and Tl 6p.", "The remaining notes are on the crystal's structure and ground state.", "The gap in r²SCAN+rVV10 is typically 20 to 30% too narrow, by our tests.", "With spin–orbit coupling a gap in r²SCAN+rVV10 is usually too narrow, so it needn't be nearer the real one than the gap without."], "caution": "The crystal's structure or ground state is in some doubt; see the notes after the results.", "structure": {"cell": {"a": 7.103, "c": 6.068}, "sites": [["Tl", "3c", 0.2884, 0, 0], ["Tl", "3c", 0.6056, 0, 0.451], ["Se", "1a", 0, 0, 0.6058], ["S", "2b", "1/3", "2/3", 0.7739]], "relaxed_in": "r²SCAN+rVV10", "starting_structure": "a calculated one, made by putting other elements into a structure from the Materials Project or the Crystallography Open Database and relaxing it with the learned potential PET-OMat"}, "values": {"filled_shells": {"Tl 6s": {"electrons_per_atom": 1.7, "centre_eV": -4.69, "lower_mark_eV": -6.7, "upper_mark_eV": -0.9}, "Tl 6p": {"electrons_per_atom": 1.2, "centre_eV": null, "lower_mark_eV": null, "upper_mark_eV": -0.8}, "Se 4p": {"electrons_per_atom": 4.5, "centre_eV": -1.8, "lower_mark_eV": -5.3, "upper_mark_eV": -0.4}, "S 3p": {"electrons_per_atom": 4.6, "centre_eV": -2.21, "lower_mark_eV": -5.6, "upper_mark_eV": -0.6}}, "shares_within_0.3_eV_of_the_valence_band_top_percent": {"S 3p": 32, "Tl 6s": 26, "Se 4p": 25, "Tl 6p": 15, "the rest": 2}, "shares_within_0.3_eV_of_the_conduction_band_bottom_percent": {"Tl 6p": 73, "Tl 6s": 9, "S 3p": 4, "Se 4p": 3, "the rest": 11}, "shares_of_the_highest_filled_state_percent": {"Se 4p": 37, "S 3p": 31, "Tl 6s": 17, "Tl 6p": 13, "the rest": 2}, "shares_of_the_lowest_empty_state_percent": {"Tl 6p": 73, "Tl 6s": 11, "Se 4p": 3, "S 3p": 2, "the rest": 11}}, "ground_state": {"method": "r²SCAN+rVV10", "program": "our DFT code", "energy_above_hull_meV_per_atom": 0, "magnetic_order": "none"}, "notes_on_the_results": {"notes": ["Part of Tl 6p lies far down, among the s bands, which pull its lower mark down to −11.9 eV, and can pull its centre too, which comes out at −3.79 eV, so neither is given as a value.", "The remaining notes are on the crystal's structure and ground state.", "The crystal's relaxation moved far from the starting structure."]}, "run_times": {"this_property": ["Our DFT code, r²SCAN+rVV10 single point with density of states (9 atoms, 4×4×4 k-mesh, 9×9×9 k-mesh for the density of states): 31 s on 16 vCPUs (Intel Xeon)."]}}